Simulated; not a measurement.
{"formula": "SrCuGe", "space_group": "P-6m2", "property": "electric field gradients and quadrupole couplings", "method": {"name": "r²SCAN", "program": "dft", "known_error": "In our tests on 74 crystals, 83 quadrupole couplings of various elements lay typically 10% from the measured ones, and within 25% four times in five, though small ones can be far off."}, "notes": ["The gradients are for atoms at rest. Vzz is the tensor's principal value of largest size. A coupling is the size of eQVzz/h, for the isotope's tabulated quadrupole moment Q (Stone, IAEA, INDC(NDS)-0833, 2021)."], "caution": "Some of these results are doubtful; see the notes after them.", "structure": {"cell": {"a": 4.173, "c": 4.64}, "sites": [["Sr", "1a", 0, 0, 0], ["Cu", "1d", "1/3", "2/3", 0.5], ["Ge", "1f", "2/3", "1/3", 0.5]], "relaxed_in": "r²SCAN", "starting_structure": "a guess, made by putting other elements into a known structure and scaling its cell"}, "values": {"sites": {"Sr": {"Vzz_1e21_V_per_m2": -4.12, "asymmetry": 0.0, "isotope": "87Sr", "quadrupole_coupling_size_MHz": 30.4, "highest_NQR_line_MHz": 5.06}, "Cu": {"Vzz_1e21_V_per_m2": 4.02, "asymmetry": 0.0, "Vzz_axis": "along c", "isotope": "63Cu", "quadrupole_coupling_size_MHz": 21.4, "highest_NQR_line_MHz": 10.7}, "Ge": {"Vzz_1e21_V_per_m2": -1.95, "asymmetry": 0.0, "isotope": "73Ge", "quadrupole_coupling_size_MHz": 9.23, "highest_NQR_line_MHz": 1.54}}}, "ground_state": {"method": "r²SCAN", "program": "dft", "energy_above_hull_meV_per_atom": 21, "magnetic_order": "none"}, "notes_on_the_results": {"notes": ["By Löwdin's projections, Cu's d orbitals hold 9.70 electrons, and dxy + dx²−y² − (dxz + dyz)/2 − dz² is −0.08, with z along the axis of Vzz. These counts move charge from anions to cations, so they compare only between sites with like neighbours, and to about 0.03 electron. A positive imbalance makes Vzz more positive, but uneven p orbitals, which aren't counted, often outweigh it.", "At Sr and Ge, a coarser mesh of k-points may change the gradient by up to a quarter, or by 0.04 × 10²¹ V/m² where it is small.", "The remaining notes are on the crystal's structure and ground state.", "The crystal's relaxation moved far from the starting structure."]}, "run_times": {"this_property": ["r²SCAN single point with electric field gradients (3 atoms, 17,496 k-points): 19 s on 16 vCPUs (AMD EPYC).", "r²SCAN single point with electric field gradients (3 atoms, 7,200 k-points): 26 s on 4 vCPUs (AMD EPYC).", "r²SCAN single point (3 atoms, 3,840 k-points): 25 s on 4 vCPUs (AMD EPYC).", "Together these used 8.5 vCPU-minutes."]}}